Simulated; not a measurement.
{"formula": "MnO", "space_group": "Fm-3m", "property": "the elastic constants, and the bulk, shear and Young's moduli", "method": {"name": "small strains, starting from the crystal as relaxed in BEEF-vdW", "program": "VASP 6.6.1", "run_in": "BEEF-vdW", "as_run": ["VASP strained the relaxed crystal, in BEEF-vdW."], "in_general": "The cell is strained slightly along each independent direction, its atoms are relaxed, and the elastic constants are read from the stresses, in the ground state's own method and magnetic order. The moduli are Hill's means for a dense polycrystal at 0 K. They say how a perfect crystal gives at first, and nothing of when it yields or breaks. Our DFT code, VASP or ABINIT gives the forces and stresses, and our own scripts fit the constants to them. Outside our DFT code they also relax the atoms, and they correct VASP's stress for its cutoff."}, "notes": ["VASP strained the relaxed crystal, in BEEF-vdW."], "values": {"bulk_modulus_in_GPa": 139, "shear_modulus_in_GPa": 47, "Young's_modulus_in_GPa": 127}, "structure": {"cell": {"a": 4.484}, "sites": [["Mn", "4a", 0, 0, 0], ["O", "4b", 0.5, 0.5, 0.5]], "relaxed_in": "BEEF-vdW", "starting_structure": "a measured one from the Crystallography Open Database"}, "notes_on_the_results": {"notes": ["Elastic constants in GPa (atoms relaxed under strains of about 1%, averaged over magnetic domains): C₁₁ = 179, C₁₂ = 120, C₄₄ = 64.7.", "A polycrystal, by Hill's mean: bulk modulus 139 GPa, shear modulus 47.2 GPa, Young's modulus 127 GPa, Poisson's ratio 0.35."]}, "run_times": {"this_calculation": ["The learned potential PET-OMat, finite-difference Hessian to precondition DFT's relaxation, 5 runs (4 atoms): 1 s each on 4 vCPUs (AMD EPYC), summing to 5 s.", "VASP, BEEF-vdW relaxation in a fixed cell for the elastic constants, 5 runs (4 atoms, 500 k-points, spin-polarised, 1 step): 57 s to 2.6 min each on 16 vCPUs, summing to 8.1 min.", "Together these used 2.2 vCPU-hours."]}}